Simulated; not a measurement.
{"formula": "CuGaSe2", "space_group": "I-42d", "property": "relaxed structure and ground state", "method": {"name": "r²SCAN", "program": "ABINIT 10.8.3", "in_general": "The crystal is relaxed with density functional theory in ABINIT, a plane-wave PAW code, using r²SCAN, a meta-GGA functional, with spin. DFT starts from a learned potential's guess (PET-MAD or PET-OMat) where that lies near the starting structure, and from the starting structure too where the guess goes far. A few collinear magnetic orders are tried wherever a moment survives, and the relaxation keeps the starting symmetry unless such an order lowers it. All this is at 0 K, for perfectly ordered crystals, without zero-point energy, spin–orbit coupling, a Hubbard U or long-range dispersion forces. ABINIT's PAW files are the JTH set, which was made with PBE."}, "structure": {"cell": {"a": 5.609, "c": 11.099}, "sites": [["Cu", "4a", 0, 0, 0], ["Ga", "4b", 0, 0, 0.5], ["Se", "8d", 0.2467, 0.25, 0.125]], "relaxed_in": "r²SCAN", "starting_structure": "a measured one from the Crystallography Open Database", "before_relaxation": {"space_group": "I-42d", "cell": {"a": 5.619, "c": 11.026}, "sites": [["Cu", "4a", 0, 0, 0], ["Ga", "4b", 0, 0, 0.5], ["Se", "8d", 0.2506, 0.25, 0.125]]}}, "values": {"volume_Å3_per_atom": 21.83, "density_g_per_cm3": 5.54, "formation_energy_eV_per_atom": -0.573, "band_gap_eV": 0.56, "least_direct_gap_eV": 0.56, "magnetic_order": "none"}, "measured": ["Measured at 293 K: a = 5.619 Å and c = 11.026 Å (Souilah et al., Journal of Solid State Chemistry, 2010; COD 1563485). The relaxed volume is 0.3% larger. In the measured cell, the relaxed fractional coordinates put every atom within 0.03 Å of its measured place."], "notes_on_the_results": {"notes": ["Relaxed CuGaSe₂: space group I-42d, 8 atoms in the primitive cell, 21.83 Å³ per atom, 5.54 g/cm³", "Neighbours: Cu has 4 Se at 2.41 Å [CuSe₄ tetrahedron]. Ga has 4 Se at 2.43 Å [GaSe₄ tetrahedron]. Se has 2 Cu at 2.41 Å and 2 Ga at 2.43 Å. The shortest Cu–Cu distance is 3.95 Å, Cu–Ga 3.95 Å and Ga–Ga 3.95 Å.", "Formation energy: −0.573 eV per atom, from fcc Cu (space group Fm-3m), α-Ga (space group Cmce) and trigonal Se (space group P3_121).", "Magnetism: no moments survive from a start with parallel spins.", "Band gap (r²SCAN): 0.56 eV, direct, at Γ."]}, "run_times": {"this_calculation": ["ABINIT, r²SCAN single point, 3 runs (8 atoms): from 1.9 min (147 k-points) to 3.2 min (32 k-points, spin-polarised, light settings) on 16 vCPUs (AMD EPYC), summing to 7.6 min.", "The learned potential PET-OMat, finite-difference Hessian to precondition DFT's relaxation (8 atoms): 10 s on 4 vCPUs (AMD EPYC).", "ABINIT, r²SCAN relaxation (8 atoms, 75 k-points, 3 steps): 5.5 min on 16 vCPUs (AMD EPYC).", "ABINIT, r²SCAN single point with band energies (8 atoms, 147 k-points, bands at 93 k-points): 3.1 min on 16 vCPUs (AMD EPYC).", "Together these used 4.3 vCPU-hours."]}}